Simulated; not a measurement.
{"step": "HCOOH* → COOH* + H*", "covered_by": "CH2CHCH2*, 3 in the cell, or 2.7 a nm²", "face": "Mo(321)", "about": "Part of a network of reactions for the thermal atomic layer deposition of Mo on itself. The slab was cut from the crystal at rev-vdW-DF2's lattice (a = 3.149 Å), and is 8.2 Å thick, with its lowest 45% of atoms held. It has narrow (110) terraces, between close-packed steps. In rev-vdW-DF2's tests of this slab with Cl, CO and an adatom, a finer k-mesh than the energies' moved an energy of adsorption by up to 0.02 eV (0.9%), a wider cell (where the site was the same) by 0.010 eV (0.5%), and more held layers by 0.007 eV (0.4%), where the percentages are of those energies' mean size.", "method": "Plane-wave PAW DFT in our DFT code. rev-vdW-DF2 made the structures and vibrations, from starts that learned potentials proposed, and r²SCAN+rVV10, optB88-vdW and RPBE are single points on those structures. optB88-vdW is close kin to rev-vdW-DF2, so their agreement shows little. RPBE has no dispersion, so it binds large fragments too weakly, to the slab and to each other. A star marks what is adsorbed. Energies are electronic, with no zero-point energy unless they say so. PET-MAD ran with D3 dispersion. The slab is Mo66, with its lowest 30 atoms held, in a cell of 1.11 nm² by 25 Å, with a dipole correction. Its k-mesh is 2×2 shifted for structures and 3×3 for energies, which are extrapolated from a Gaussian smearing of 0.2 eV. Each energy had a search for lower electronic states. rev-vdW-DF2's also tested for a magnet, and the other methods have spin only where it found one. In a bond or a structure the slab's atoms are marked (s) and the layer's (l), and z is from the slab's highest atom under the layer alone. Atoms count as bonded within 1.22 times the sum of their covalent radii plus 0.1 Å, and hollows of different stacking aren't told apart. Wavenumbers are with the slab held still, so by the reduced mass the stretch of a bond to one of its atoms is too low, by up to about half where that atom is much the lighter. The layer is held still too, so the stretch of a heavy atom's bond to one of its light atoms can be several times too low. The layer's copies are spectators, and whatever the equation names is added to them. Every structure has that same count, which stay whole on the slab but are arranged anew, and its energy is taken against the layer alone, as its own search arranged it, which needn't be the lowest way. What is added can squeeze the spectators into the rest of a small cell, which can cost more than on a wide face at this coverage. Only a metal atom that is added, bare or in a complex, may bond to spectators, and not if one of its ligands is their like. Any other bond to one counts as another species, and so as another step. Whether such a layer would form, or last at a process's temperature, isn't tested here. Each reactant and product is at its lowest found, in a cell of its own with the whole layer.", "the_layer_alone_in_rev-vdW-DF2": {"copies_by_their_bonds": {"C to 1 Mo; C to 2 Mo; C to 3 Mo; H to 1 Mo (×2)": 3}}, "search": "The learned potential PET-MAD began 18 scans and 40 guesses with the bonds half made, tried tops in 64 further arrangements of the spectators, and refined the lowest. DFT tried 3 of its lowest paths, and a lower one may exist. Moves between sites, of the spectators too, are taken to be faster than the step.", "known_errors": ["Against 15 barriers of small molecules on Ru, Rh, Ir and NiAl, derived from measurements (three are those of functionals that match molecular beams, one of them RPBE), the mean absolute error was 0.41 eV (46% of the mean size) in rev-vdW-DF2, 0.50 (55%) in r²SCAN+rVV10, 0.35 (39%) in optB88-vdW and 0.16 (18%) in RPBE. On average rev-vdW-DF2 put the 7 from the gas 0.56 eV (77%) too low, the 5 splittings on the surface 0.29 eV (31%) too low and the 3 recombinations 0.28 eV (22%) too high. In rev-vdW-DF2, 29 differences between them of over 0.2 eV (0.87 on average) were 58% off, and 86% had the right sign. So rev-vdW-DF2 missed our pass mark (0.2 eV and 25%, with differences under 50% off and 85% right in sign). RPBE met it. Trends between faces are barely tested. No measured case had a halogen, a precursor or a large ligand, or was on Mo or a silicide.", "That check is of clean faces. Among spectators only two values were checked, water's binding among O on Ru and CO's barrier to burning among O on Rh (with 0.44 of a layer, against the measured 0.5), and the mean absolute error was 0.18 eV (20% of the mean size) in rev-vdW-DF2, 0.33 (37%) in r²SCAN+rVV10, 0.18 (21%) in optB88-vdW and 0.27 (30%) in RPBE. These are too few for a pass.", "A lower arrangement may exist. A fragment that is no step's reactant has seldom had such a start.", "Of 161 random states and tops on covered faces, a search twice as long from another seed found one lower by over 0.1 eV for 29 (18%), by 1.12 eV at most, and only a higher one for 25. It found one for 1 of the 2 that had none.", "In 14 random cases with no spin in the narrower cells, VASP's r²SCAN+rVV10 gave the saddles' heights over their two ends within 0.008 eV of this program's on average (1.0% of their mean size), and 0.04 eV at worst."], "outcome": "The top is a saddle that was converged on DFT's forces, with a negative curvature along its mode. DFT relaxations from its two sides gave the structures before and after it. Those could stop at 0.05 eV/Å, so either may be a shelf and no true minimum.", "top_above_the_reactants_eV": {"covered": {"rev-vdW-DF2": 0.59, "r²SCAN+rVV10": 0.64, "optB88-vdW": 0.64, "RPBE": 0.49, "range": "0.15 eV, 25% of their mean size (0.05 eV without RPBE)"}, "clean": {"rev-vdW-DF2": 0.31, "r²SCAN+rVV10": 0.3, "optB88-vdW": 0.37, "RPBE": 0.45}}, "top_above_the_free_molecule_eV": {"covered": {"rev-vdW-DF2": -1.04, "r²SCAN+rVV10": -1.24, "optB88-vdW": -1.03, "RPBE": 0.09, "range": "1.33 eV, 156% of their mean size (0.21 eV without RPBE)", "signs": "differ, but only by RPBE's"}, "clean": {"rev-vdW-DF2": -1.45, "r²SCAN+rVV10": -1.75, "optB88-vdW": -1.39, "RPBE": -0.62}}, "top_above_the_products_eV": {"covered": {"rev-vdW-DF2": 1.12, "r²SCAN+rVV10": 1.21, "optB88-vdW": 1.18, "RPBE": 1.14, "range": "0.09 eV, 8% of their mean size (0.09 eV without RPBE)"}, "clean": {"rev-vdW-DF2": 0.91, "r²SCAN+rVV10": 0.98, "optB88-vdW": 0.95, "RPBE": 0.98}}, "reaction_energy_eV": {"covered": {"rev-vdW-DF2": -0.53, "r²SCAN+rVV10": -0.57, "optB88-vdW": -0.53, "RPBE": -0.66, "range": "0.13 eV, 23% of their mean size (0.04 eV without RPBE)", "signs": "agree"}, "clean": {"rev-vdW-DF2": -0.6, "r²SCAN+rVV10": -0.69, "optB88-vdW": -0.58, "RPBE": -0.54}}, "rise_of_the_top_from_the_clean_face_eV": {"rev-vdW-DF2": 0.41, "r²SCAN+rVV10": 0.52, "optB88-vdW": 0.36, "RPBE": 0.71, "range": "0.35 eV, 70% of their mean size (0.16 eV without RPBE)", "signs": "agree"}, "rates": {"about": "By transition-state theory, at kT/h over the highest in free energy of the top and the two sides, with no tunnelling, diffusion or count of equivalent paths. Where two fragments meet, a constant is per site, and is to be multiplied by both coverages. The adsorbate's atoms vibrate harmonically on a rigid slab, with imaginary modes and those under 50 cm⁻¹ raised to that, which understates the entropy of what is loosely bound. They leave out the layer's own vibrations and the entropy of its arrangements.", "°C": [200, 300, 400], "forward": {"rev-vdW-DF2_zero_point_change_to_the_top_eV": -0.09, "rev-vdW-DF2_prefactor_over_the_top_at_300_°C_per_s": "1.1e+13", "log10_rate_constant_per_s": {"rev-vdW-DF2": [7.7, 8.7, 9.4], "r²SCAN+rVV10": [7.2, 8.2, 9.0], "optB88-vdW": [7.1, 8.2, 9.0], "RPBE": [8.8, 9.6, 10.1], "range": [1.7, 1.4, 1.1], "range_without_RPBE": [0.6, 0.5, 0.4]}}, "backward": {"rev-vdW-DF2_zero_point_change_to_the_top_eV": 0.01, "rev-vdW-DF2_prefactor_over_the_top_at_300_°C_per_s": "1.1e+13", "log10_rate_constant_per_s": {"rev-vdW-DF2": [1.0, 3.1, 4.6], "r²SCAN+rVV10": [0.1, 2.4, 4.0], "optB88-vdW": [0.4, 2.7, 4.2], "RPBE": [0.8, 2.9, 4.5], "range": [0.9, 0.7, 0.6], "range_without_RPBE": [0.9, 0.7, 0.6]}}, "from_the_gas": {"about": "Of an ideal gas that is trapped at every collision, and then either leaves or takes this step, on 15 sites a nm². It assumes a free way to where the path begins, which may be a ready hole in the layer, so the real chance may be orders of magnitude lower.", "collisions_per_site_and_s_at_10_Pa": [12000.0, 11000.0, 10000.0], "log10_chance_per_collision_if_the_way_in_is_free": {"rev-vdW-DF2": [0.0, 0.0, 0.0], "r²SCAN+rVV10": [0.0, 0.0, 0.0], "optB88-vdW": [0.0, 0.0, 0.0], "RPBE": [-4.6, -4.5, -4.4], "range": [4.6, 4.5, 4.4], "range_without_RPBE": [0.0, 0.0, 0.0]}}}, "in_rev-vdW-DF2": {"apart": {"HCOOH*": "O to 3 Mo; C to 3 Mo; O to 1 Mo", "H*": "H to 3 Mo", "COOH*": "O to 2 Mo; C to 2 Mo; O to 1 Mo"}, "along_the_path": {"before": {"eV_against_the_top_on_the_structures_mesh": -0.03, "parting_C2–H3_Å": 1.22, "bonded": "O to 2 Mo; C to 2 Mo; H to 1 Mo"}, "top": {"eV_against_the_top_on_the_structures_mesh": 0.0, "parting_C2–H3_Å": 1.42, "bonded": "O to 2 Mo; C to 2 Mo; H to 1 Mo"}, "after": {"eV_against_the_top_on_the_structures_mesh": -0.76, "parting_C2–H3_Å": 2.89, "bonded": "O to 2 Mo; C to 2 Mo; H to 3 Mo"}}, "at_the_top": {"bonds_to_the_slab_Å": {"O1–Mo(s)": [2.2, 2.29], "C2–Mo(s)": [2.14, 2.49], "H3–Mo(s)": [1.83]}, "own_bonds_Å": {"O1–C2": 1.34, "C2–O4": 1.37, "O4–H5": 0.99}, "bader_charge_e": -0.95, "bader_charges_e": {"O1": -1.12, "C2": 0.82, "H3": -0.12, "O4": -1.08, "H5": 0.55}, "work_function_eV": {"the_layer_alone": 3.6, "with_it": 3.96}, "wavenumbers_cm-1": "530i 107 138 229 253 367 526 548 668 789 1006 1113 1290 1636 3438", "to_the_nearest_spectators_Å": ["O1–H(l) 2.75", "O1–C(l) 3.12", "H5–H(l) 3.80"], "structure_Å": "O1 0.00 0.00 1.62; C2 -0.72 -1.05 1.18; H3 -2.03 -0.59 0.91; O4 -0.83 -2.03 2.13; H5 -1.35 -2.75 1.70; Mo(s) -0.49 1.53 0.00; Mo(s) 1.37 -0.44 -0.05; Mo(s) -1.50 -0.95 -0.80; H(l) 2.73 0.31 1.58; C(l) -1.29 2.82 1.99; H(l) -5.04 -2.64 2.59"}}, "doubts": ["The barrier to getting through the layer from the gas has no estimate here, and may be what limits this step."], "run_times": ["a search for a fragment's layers with the learned potential PET-MAD (162 atoms): 6,556 s on 16 vCPUs (AMD EPYC).", "anneals by molecular dynamics, and relaxations with a learned potential, and not DFT (90 atoms): 117 s on one shared H100.", "relaxations with a learned potential, and not DFT (90 atoms): 1 s on one shared H100.", "rev-vdW-DF2 relaxation of a slab in our DFT code, 4 runs (90 atoms): 252 to 466 s each on 16 vCPUs (Intel Xeon).", "rev-vdW-DF2 single point on a slab in our DFT code, with a search for lower electronic states, 4 runs (90 to 95 atoms): 73 to 863 s each on 16 vCPUs (AMD EPYC, Intel Xeon).", "a search for a fragment's poses with the learned potential PET-MAD (71 atoms): 361 s on 16 vCPUs (Intel Xeon).", "a search for a step's saddles with the learned potential PET-MAD, 2 runs (71 to 95 atoms): 384 to 956 s each on 16 vCPUs (AMD EPYC).", "a search for a fragment's poses among spectators with the learned potential PET-MAD (95 atoms): 430 s on 16 vCPUs (Intel Xeon).", "rev-vdW-DF2 search for a saddle and its ends in our DFT code, with the learned potential PET-MAD choosing the steps (95 atoms): 2,048 s on 16 vCPUs (Intel Xeon).", "r²SCAN+rVV10 single point on a slab in our DFT code, with a search for lower electronic states, 2 runs (90 to 95 atoms): 221 to 362 s each on 16 vCPUs (Intel Xeon).", "optB88-vdW single point on a slab in our DFT code, with a search for lower electronic states, 2 runs (90 to 95 atoms): 55 to 112 s each on 16 vCPUs (AMD EPYC, Intel Xeon).", "RPBE single point on a slab in our DFT code, with a search for lower electronic states, 2 runs (90 to 95 atoms): 46 to 47 s each on 16 vCPUs (AMD EPYC).", "rev-vdW-DF2 force constants of an adsorbate by finite differences in our DFT code (95 atoms): 1,200 s on 16 vCPUs (Intel Xeon)."]}